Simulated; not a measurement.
{"formula": "Ag(C4H4N2)(NO2)", "space_group": "C2/c", "property": "Seebeck coefficient against doping and temperature", "of": {"carriers": "holes"}, "method": {"name": "Boltzmann equation at a constant relaxation time, on r²SCAN's bands with spin–orbit coupling and without rVV10", "program": "The DFT code and BoltzTraP2 26.3.1", "known_error": "In our only tests with gaps over 1 eV in r²SCAN, on three oxides and TiCoSb, whose gaps reach 2.2 eV, it fell short of all 14 measured coefficients, typically by a third."}, "notes": ["BoltzTraP2 interpolated the bands from 135 k-points that symmetry leaves distinct, and misses further points near the edges by about 1 meV.", "Each mass is that of one parabolic band with as many holes and the same conductivity or Seebeck coefficient.", "The values without an axis are for grains of all orientations side by side. In so low a symmetry the axes are the conductivity's principal ones, which are found anew at each doping and temperature.", "While one sign of carrier conducts, the coefficient depends on how the relaxation time changes with energy, and not on its length. The second set of values has scattering in proportion to the density of states, which in doped crystals missed measurements by more, nearly always falling short, and sometimes had the wrong sign.", "The highest power factor is sought among the dopings of 10¹⁷ to 10²¹ per cm³ that give the coefficient the carriers' own sign, and leave the Fermi level within 0.5 eV of the gap.", "Doping only moves the Fermi level in the static crystal's bands, which is crude at 10²¹ per cm³. Phonon drag and polarons are left out, and whether the crystal can be so doped or so heated isn't calculated.", "The remaining notes are on the crystal's structure and ground state.", "Another structure of this formula may hold other molecules, as an isomer does, and then isn't a form of the same compound.", "r²SCAN+rVV10 puts Cu's and Ag's filled d levels too high, so such a compound's gap is typically 0.6 to 1.1 eV too narrow, and can close."], "caution": "Some of these results are doubtful; see the notes after them.", "values": {"net_doping_per_cm3": [1e+18, 1e+19, 1e+20, 1e+21], "seebeck_coefficient_microvolt_per_K": {"300 K": [648, 450, 255, 82], "600 K": [734, 535, 338, 150], "900 K": [779, 582, 384, 189]}, "seebeck_coefficient_with_scattering_by_density_of_states_microvolt_per_K": {"300 K": [586, 388, 195, 29], "600 K": [676, 478, 280, 91], "900 K": [726, 531, 333, 138]}, "seebeck_coefficient_by_axis_microvolt_per_K": {"best conducting": {"300 K": [648, 450, 255, 77], "600 K": [724, 526, 328, 135], "900 K": [766, 568, 370, 173]}, "second": {"300 K": [640, 442, 247, 78], "600 K": [743, 545, 349, 169], "900 K": [795, 599, 401, 210]}, "third": {"300 K": [663, 465, 273, 152], "600 K": [807, 608, 412, 229], "900 K": [841, 646, 448, 251]}}, "conductivity_over_relaxation_time_1e18_per_ohm_m_s": {"300 K": [0.011, 0.11, 1.1, 7.5], "600 K": [0.0063, 0.063, 0.61, 4.9], "900 K": [0.004, 0.04, 0.39, 3.4]}, "conductivity_over_relaxation_time_by_axis_1e18_per_ohm_m_s": {"best conducting": {"300 K": [0.027, 0.27, 2.6, 18], "600 K": [0.015, 0.15, 1.4, 11], "900 K": [0.0088, 0.088, 0.86, 7.2]}, "second": {"300 K": [0.0044, 0.043, 0.42, 2.6], "600 K": [0.0025, 0.025, 0.24, 2.0], "900 K": [0.0017, 0.017, 0.17, 1.5]}, "third": {"300 K": [0.002, 0.02, 0.19, 1.5], "600 K": [0.0017, 0.017, 0.17, 1.6], "900 K": [0.0015, 0.015, 0.15, 1.4]}}, "undoped_seebeck_coefficient_microvolt_per_K": {"900 K": -440}, "undoped_seebeck_coefficient_with_scattering_by_density_of_states_microvolt_per_K": {"900 K": -750}, "undoped_seebeck_coefficient_by_axis_microvolt_per_K": {"best conducting": {"900 K": 115}, "second": {"900 K": -824}, "third": {"900 K": -766}}, "undoped_conductivity_over_relaxation_time_1e18_per_ohm_m_s": {"900 K": 0.0002}, "undoped_conductivity_over_relaxation_time_by_axis_1e18_per_ohm_m_s": {"best conducting": {"900 K": 0.00024}, "second": {"900 K": 0.00021}, "third": {"900 K": 0.00017}}, "undoped_carriers_of_each_sign_per_cm3": {"900 K": 1.5e+16}, "fermi_level_below_the_valence_band_top_eV": {"300 K": [-0.14, -0.08, -0.01, 0.08], "600 K": [-0.34, -0.22, -0.1, 0.03], "900 K": [-0.57, -0.39, -0.21, -0.02]}, "conductivity_mass_in_electron_masses": {"300 K": [2.6, 2.6, 2.7, 3.8], "600 K": [4.5, 4.5, 4.6, 5.8], "900 K": [7.1, 7.1, 7.2, 8.3]}, "seebeck_mass_in_electron_masses": {"300 K": [3.3, 3.3, 3.3, 2.9], "600 K": [3.2, 3.2, 3.2, 3.1], "900 K": [3.1, 3.1, 3.1, 2.9]}, "highest_power_factor_over_relaxation_time_1e10_W_per_m_K2_s": {"300 K": 8.2, "600 K": 12, "900 K": 12}, "doping_at_that_power_factor_per_cm3": {"300 K": 3e+20, "600 K": 6e+20, "900 K": 9e+20}, "seebeck_coefficient_at_that_power_factor_microvolt_per_K": {"300 K": 175, "600 K": 186, "900 K": 196}, "gap_of_these_bands_eV": 1.69}, "structure": {"cell": {"a": 12.072, "b": 7.891, "c": 6.026, "beta": 96.54}, "sites": [["Ag", "4e", 0, 0.035, 0.25], ["C", "8f", 0.1676, 0.335, 0.3814], ["C", "8f", 0.242, 0.0815, 0.5049], ["O", "8f", 0.0736, 0.2503, 0.8648], ["N", "4e", 0, 0.6651, 0.25], ["N", "8f", 0.1598, 0.1663, 0.3865], ["H", "8f", 0.101, 0.4051, 0.2865], ["H", "8f", 0.2359, 0.0554, 0.0088]], "relaxed_in": "r²SCAN+rVV10", "starting_structure": "a measured one from the Crystallography Open Database"}, "ground_state": {"method": "r²SCAN+rVV10", "program": "dft", "energy_above_hull_meV_per_atom": 469, "magnetic_order": "none"}, "notes_on_the_results": {"notes": ["The bands have a gap of 1.69 eV, against a gap of 1.70 eV without spin–orbit coupling.", "Within 0.3 eV of their top, the valence bands have maxima at the zone-boundary point k = (1, 0, 0) (one valley), at the zone-boundary point k = (1, 0, 0) (one valley, 0.13 eV lower), at the zone-boundary point k = (0.5, 0.5, 0) (2 valleys, 0.15 eV lower), at Γ (one valley, 0.19 eV lower) and further off at other points. Here k is in the reciprocal axes of the conventional cell. Valleys with a barrier of under 15 meV between them count as one.", "The undoped values hang on the gap, and the coefficient above all on the assumption that electrons and holes have the same relaxation time. At 900 K they hold only for a perfect crystal, since a real one's defects can outnumber so few carriers. At 900 K the coefficient can be tens of μV/K off, since the sums count no state over 18 kT from the Fermi level. At 300 and 600 K the gap is too wide for the sums to give them.", "The remaining notes are on the crystal's structure and ground state.", "Its volume ends 7% smaller than in the measured structure from which it began.", "Another structure of this formula, a measured one (COD 7201960) in space group Pca2_1, lies 219 meV per atom below the crystal."]}, "run_times": {"this_property": ["r²SCAN single point (28 atoms, 32 k-points): 11 s on 4 vCPUs (AMD EPYC).", "r²SCAN single point (28 atoms, 126 k-points): 10 s on 16 vCPUs (AMD EPYC).", "r²SCAN single point with band energies (28 atoms, 32 k-points, bands at 79 k-points): 12 s on 16 vCPUs (AMD EPYC).", "r²SCAN single point with band energies (28 atoms, 32 k-points, bands at 5 k-points): 11 s on 4 vCPUs (AMD EPYC).", "r²SCAN+SOC single point with band energies, 2 runs (28 atoms, 32 k-points): 22 s (bands at 40 k-points) and 44 s (bands at 127 k-points) on 16 vCPUs (AMD EPYC).", "BoltzTraP2, band interpolation and Boltzmann transport (28 atoms, 9 bands, 135 irreducible k-points): 3 s on 4 vCPUs (Intel Xeon).", "BoltzTraP2, band interpolation and search for valleys (28 atoms, 9 bands, 135 irreducible k-points): 2 s on 4 vCPUs (Intel Xeon).", "Together these used 25 vCPU-minutes."]}}